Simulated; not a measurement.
{"formula": "AgSc2S4", "space_group": "Fd-3m", "property": "orbital make-up of the electronic states", "method": {"name": "r²SCAN, with Löwdin's projections of the states", "program": "our DFT code", "known_error": "In our tests on 61 crystals, our DFT code and VASP agreed within 0.05 eV on a centre and 1 point on a share nine times in ten, but another choice of orbitals often changes a share by 10 to 60% of itself, and typically moves a centre by 0.1 eV, or by 0.3 for an early metal's d and 0.7 for a metal's p."}, "notes": ["Our DFT code projects the states on free atoms' orbitals, made orthogonal by Löwdin's method, and our own script averages over energy, so counts and shares are approximate.", "A shell's centre is the mean energy of the middle 80% of its filled states, over all its element's atoms, and its marks are the means around their 10% and 90% points. Its count includes its share of the bonds, so a formally empty shell has one too.", "Energies are from the Fermi level, and states are counted down to −12 eV, or −17 for Sc 3d and S 3p. A shell may have gaps between its marks, so its centre is a mean and needn't be a level. Weight in a distant band can pull a mark far out, and the centre too.", "Densities of states are of both spins, and are converged to about 5%, except beside narrow peaks and in dips. Those at the Fermi level are averaged over about 0.1 eV, so beside a steep edge they take in its tail.", "The rest of the states lies in shells that aren't named, such as most elements' outer s, or in no orbital, as between the atoms. Most metals' empty p shells aren't projected on, so their neighbours' counts and shares take in part of that weight.", "The d shell of Sc is wide enough to take in part of the neighbours' states, so its weight in the filled states and at the Fermi level can be too high."], "values": {"filled_shells": {"Ag 4d": {"electrons_per_atom": 9.7, "centre_eV": -3.18, "lower_mark_eV": -4.2, "upper_mark_eV": -1.0}, "Sc 3d": {"electrons_per_atom": 1.6, "centre_eV": null, "lower_mark_eV": null, "upper_mark_eV": -0.7}, "S 3p": {"electrons_per_atom": 4.8, "centre_eV": -2.1, "lower_mark_eV": -4.0, "upper_mark_eV": -0.6}}, "states_at_the_fermi_level_per_eV_per_atom": 0.41, "mean_states_per_eV_per_atom_in_ranges_from_the_fermi_level": {"−1.5 to 0 eV": 0.89, "−0.3 to 0 eV": 0.55, "0 to 0.3 eV": 0.35, "0 to 1.5 eV": 0.095}, "shares_at_the_fermi_level_percent": {"S 3p": 76, "Ag 4d": 15, "Sc 3d": 6, "the rest": 3}, "states_at_the_fermi_level_per_eV_per_atom_of_its_element": {"Ag 4d": 0.44, "Sc 3d": 0.083, "S 3p": 0.55}}, "structure": {"origin_choice": 2, "cell": {"a": 10.68}, "sites": [["Ag", "8a", 0.125, 0.125, 0.125], ["Sc", "16d", 0.5, 0.5, 0.5], ["S", "32e", 0.2594, 0.2594, 0.2594]], "relaxed_in": "r²SCAN", "starting_structure": "a calculated one from the Alexandria database"}, "ground_state": {"method": "r²SCAN", "program": "our DFT code", "energy_above_hull_meV_per_atom": 75, "magnetic_order": "none"}, "notes_on_the_results": {"notes": ["Part of Sc 3d lies far down, among the s bands, which pull its lower mark down to −9.1 eV, and can pull its centre too, which comes out at −2.49 eV, so neither is given as a value.", "Within 1.5 eV of the Fermi level the density of states, per eV and atom and averaged over about 0.1 eV, is highest (1.32) at −0.85 eV. It stays above half of that from −1.13 to −0.23 eV. Within 1.5 eV of the Fermi level it is lowest (0.000) at +1.30 eV."]}, "run_times": {"this_property": ["Our DFT code, r²SCAN single point with density of states (14 atoms, 6×6×6 k-mesh, 11×11×11 k-mesh for the density of states): 9 s on 16 vCPUs (AMD EPYC)."]}}